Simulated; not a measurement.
{"material": "amorphous Si₈₅Sr₁₅ oxide", "nominal_atomic_percent": {"O": 64.91, "Si": 29.82, "Sr": 5.26}, "how_its_cells_were_made": "The learned potential PET-MAD-S 1.6 cooled 6 melts of about 101 atoms (starting temperature 4200 to 4400 K) at 91 to 96 K/ps, with its pressure corrected to DFT's, to 45% of their starting temperature, and then to 300 K in a few ps. VASP, in r²SCAN+rVV10 without spin, then relaxed each glass's atoms and volume at 0 K. Springs kept the hot anions from pairing. So fast a quench leaves more disorder than a real glass has, and the composition may really crystallise or unmix.", "cell": "Number 6 of 6. One cell's values scatter about the glass's.", "atoms_in_the_cell": {"O": 66, "Si": 30, "Sr": 6}, "structure": {"method": "A learned potential's quench, last relaxed in r²SCAN+rVV10 by our DFT code.", "cubic_cell_side_angstrom": 11.491, "positions_angstrom": {"O": [[2.94, 10.07, 0.86], [7.64, 8.63, 11.04], [1.8, 4.08, 8.22], [10.08, 10.59, 0.68], [8.62, 3.09, 9.48], [8.41, 11.48, 2.47], [6.66, 6.06, 10.42], [1.7, 0.98, 0.88], [6.05, 5.55, 4.07], [11.1, 5.02, 4.28], [0.5, 11.16, 10.47], [3.63, 10.98, 9.24], [4.08, 4.78, 6.8], [0.25, 7.23, 9.0], [9.52, 4.93, 7.71], [2.56, 6.52, 7.93], [3.96, 3.03, 2.37], [11.27, 9.44, 7.57], [7.42, 6.71, 1.39], [8.88, 8.81, 2.09], [0.59, 8.9, 0.49], [8.29, 2.74, 6.84], [5.68, 1.36, 9.48], [1.61, 5.1, 5.83], [4.78, 1.78, 4.55], [6.4, 10.49, 1.28], [10.75, 1.81, 11.36], [5.59, 1.83, 6.88], [2.57, 7.5, 1.46], [5.93, 10.45, 10.24], [2.41, 9.89, 7.23], [3.42, 3.94, 10.34], [9.65, 6.67, 5.77], [3.66, 0.42, 2.57], [1.54, 2.06, 9.99], [10.33, 9.23, 9.98], [6.12, 1.42, 2.39], [3.19, 5.5, 3.07], [2.47, 8.59, 9.51], [7.27, 1.02, 5.18], [4.73, 8.79, 8.11], [2.1, 6.16, 10.54], [8.11, 0.04, 7.53], [7.32, 6.35, 7.05], [3.57, 2.24, 8.38], [0.35, 2.76, 5.64], [5.86, 3.81, 8.61], [4.22, 0.68, 0.01], [7.18, 7.94, 3.8], [5.21, 7.84, 5.47], [9.33, 7.66, 8.1], [0.66, 0.43, 6.99], [2.04, 4.31, 1.06], [4.2, 5.72, 0.7], [10.61, 10.25, 3.31], [9.89, 0.99, 5.78], [5.23, 10.87, 5.71], [7.51, 1.25, 0.22], [9.3, 6.44, 3.15], [11.35, 7.75, 4.14], [1.58, 9.34, 2.94], [10.59, 2.39, 7.91], [1.65, 3.5, 3.62], [4.73, 7.58, 2.93], [0.89, 9.93, 5.25], [5.43, 8.16, 0.25]], "Si": [[2.57, 5.06, 7.13], [10.66, 8.37, 8.65], [0.8, 4.09, 4.86], [9.24, 3.36, 8.06], [9.46, 10.3, 2.16], [8.37, 1.12, 6.39], [2.91, 5.06, 11.39], [0.89, 10.33, 6.83], [6.32, 9.52, 11.49], [2.52, 3.06, 9.25], [3.08, 0.18, 1.06], [4.83, 0.14, 10.1], [8.17, 7.47, 2.62], [8.9, 6.34, 7.18], [4.64, 1.68, 2.95], [1.92, 8.95, 1.39], [10.36, 6.45, 4.35], [11.14, 1.65, 6.57], [1.84, 7.11, 9.26], [2.7, 4.05, 2.54], [0.67, 1.24, 11.09], [11.17, 9.96, 11.15], [0.26, 9.29, 3.91], [3.4, 9.53, 8.53], [7.14, 0.47, 1.54], [5.18, 2.42, 8.32], [5.79, 7.1, 4.17], [6.82, 7.22, 11.46], [3.79, 6.62, 2.04], [5.69, 0.88, 5.58]], "Sr": [[6.83, 3.6, 10.87], [6.27, 4.18, 5.9], [3.6, 9.42, 4.82], [5.28, 6.3, 8.39], [9.09, 0.77, 10.0], [6.75, 9.29, 6.85]]}}, "density": {"method": "The volume that VASP's r²SCAN+rVV10 gave after the learned potential's quench.", "known_error": "It was 4% from the measured density (root mean square) in 45 oxide glasses and dense films.", "g_per_cm3": 2.65}, "thermal_conductivity": {"method": "Calculated by the harmonic theory of Allen and Feldman, in r²SCAN+rVV10 without spin, by our plane-wave PAW DFT code. That relaxed the cell's atoms again at its volume, to 0.003 eV/Å, and found its force constants by perturbation theory, at 500 eV and Γ. They were interpolated to 4×4×4 wavevectors, with the long-ranged forces of the Born charges. A mode's diffusivity sums its couplings to the others by the heat flux, and we gave that sum's delta function a Gaussian's standard deviation of 1.4 meV, which is four spacings of the lower half of the modes. The modes have Bose–Einstein statistics, and the structure is frozen at every temperature. Anharmonicity, the long free paths of sound waves, any electrons' heat and a film's interfaces are left out.", "known_error": "It usually reads low, and it failed its check on films. For about 55 bulk oxide glasses at room temperature, it gave a median 0.8 of the measured value, and 0.65 to 1.1 for eight in ten. About a quarter of those were measured as diffusivities, which we multiplied by our own heat capacities. For 19 oxide and nitride films the median was 0.8 too, but that range was 0.5 to 1.6, and it predicted the changes between one laboratory's films no better than assuming none. In–Zn and In–Ga–Zn oxides read 0.45 to 0.75, and no oxide of Hf or Zr could be checked. Other temperatures are nearly unchecked, and the cold values can be much lower still, as Si₃N₄'s was at 100 K.", "at_300_k_w_per_m_k": 0.768, "along_x_y_and_z_at_300_k_w_per_m_k": [0.648, 0.822, 0.833], "by_temperature_w_per_m_k": {"100 K": 0.396, "150 K": 0.538, "200 K": 0.638, "250 K": 0.712, "300 K": 0.768, "400 K": 0.846, "500 K": 0.897, "600 K": 0.93}}, "dielectric_response": {"method": "Perturbation theory in r²SCAN+rVV10 by our DFT code, on a shifted 2×2×2 mesh, with the ions' part from the harmonic modes at Γ. One soft mode can dominate that part in a cell.", "known_error": "These weren't themselves checked against measurements. In 356 oxide cells both constants were a median 2% above those of a method in VASP, whose static constant erred by about 25% against measured oxides. That one was 1.6 to 1.8 times too high for five of nine films with much La or Zr, and only 0.4 to 0.6 of the four highest measured constants, those of Nb₂O₅, SrTa₂O₆, LaLuO₃ and a bismuth borate.", "electronic_dielectric_constant": 2.31, "static_dielectric_constant": 5.35, "mean_born_charges_e": {"O": -1.65, "Si": 3.16, "Sr": 2.38}}, "run_times": ["r²SCAN+rVV10 relaxation, perturbation theory with a field and Allen–Feldman sums in our DFT code (102 atoms): 478 s on 16 vCPUs (AMD EPYC)."]}